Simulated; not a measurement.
{"formula": "La4S3", "space_group": "R-3m", "property": "plasma frequency and Fermi velocity", "method": {"name": "r²SCAN+rVV10", "program": "The DFT code and BoltzTraP2 26.3.1", "known_error": "In our tests on 28 metals, its plasma frequencies missed the measured ones by 13% in the median and were mostly too high, most of all in the magnets Fe and FeSn, at 1.7 and 2.6 times the measured."}, "notes": ["BoltzTraP2 interpolated the bands from 765 irreducible k-points. The sums over the Fermi surface are at 300 K, without spin–orbit coupling. The plasma frequency is Drude's, unscreened. All electrons are taken to have one mean free path λ, which isn't calculated. Correlations that make electrons heavier are left out.", "These are the figures of the magnetic order that is given, and can change much with that order."], "caution": "The crystal's structure or ground state is in some doubt; see the notes after the results.", "values": {"plasma_frequency_eV": 2.5, "rms_fermi_velocity_1e5_m_per_s": 3.95, "resistivity_times_mean_free_path_1e-16_ohm_m2": 34.1, "lowest_plasma_frequency_eV": 0.87, "highest_plasma_frequency_eV": 3.0, "resistivity_times_mean_free_path_along_best_axis_1e-16_ohm_m2": 24.1, "resistivity_times_mean_free_path_along_worst_axis_1e-16_ohm_m2": 200}, "structure": {"cell": {"a": 4.116, "c": 40.721}, "sites": [["La", "6c", 0, 0, 0.1249], ["La", "6c", 0, 0, 0.376], ["S", "3a", 0, 0, 0], ["S", "6c", 0, 0, 0.2495]], "relaxed_in": "r²SCAN+rVV10", "starting_structure": "a calculated one from the Alexandria database"}, "ground_state": {"method": "r²SCAN+rVV10", "program": "dft", "energy_above_hull_meV_per_atom": 68, "magnetic_order": "antiferromagnetic"}, "notes_on_the_results": {"notes": ["The plasma frequency is 3.00 eV in the ab plane and 0.87 along c, with a root mean square of 2.50. On their own k-mesh, these sums have 0.44 states per eV and atom at the Fermi level.", "The resistivity times λ is 24.1 × 10⁻¹⁶ Ω m² in the ab plane and 200 along c, with a harmonic mean of 34.1.", "The remaining notes are on the crystal's structure and ground state.", "Only some starts reach its moments, and DFT often gives such a metal moments that the real one lacks, so this one's may not be real."]}, "run_times": {"this_property": ["r²SCAN+rVV10 single point with band energies, 7 runs (7 atoms, 432 k-points, spin-polarised): from 25 s (bands at 49 k-points) to 61 s (bands at 299 k-points) on 16 vCPUs, summing to 4.8 min.", "BoltzTraP2, band interpolation and Boltzmann transport, 4 runs (7 atoms): from 4 s (10 bands, 49 irreducible k-points) to 11 s (10 bands, 765 irreducible k-points) on 4 vCPUs (AMD EPYC), summing to 26 s.", "Together these used 79 vCPU-minutes."]}}